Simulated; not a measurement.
{"formula": "Rb2Sn(IO3)6", "space_group": "R-3", "property": "band gap", "method": {"name": "HSE06, without phonons or spin–orbit coupling, but for the values that name the coupling", "program": "dft"}, "notes": ["HSE06's band edges were sought on its k-mesh, at points where the ground state's bands lie at or near their edges, and where its own levels pointed to a narrower gap. So a place that symmetry doesn't fix is usually taken from those bands, and is only rough.", "The change that spin–orbit coupling makes to the gap is from HSE06 made self-consistent with it.", "Coordinates of k are in the reciprocal axes of the conventional cell."], "values": {"band_gap_eV": 4.58, "gap_type": "indirect", "valence_top_at": "near k = (0.21, 0.21, 0)", "conduction_bottom_at": "zone-boundary point k = (0, 1, 0.5)", "least_direct_gap_eV": 4.77, "least_direct_gap_at": "Γ", "band_gap_with_spin_orbit_eV": 4.53, "least_direct_gap_with_spin_orbit_eV": 4.71}, "structure": {"cell": {"a": 11.523, "c": 11.563}, "sites": [["Rb", "6c", 0, 0, 0.334], ["Sn", "3a", 0, 0, 0], ["I", "18f", 0.0177, 0.4033, 0.7786], ["O", "18f", 0.043, 0.5733, 0.3588], ["O", "18f", 0.0637, 0.1589, 0.1116], ["O", "18f", 0.0669, 0.5433, 0.1223]], "relaxed_in": "r²SCAN", "starting_structure": "a calculated one from the Materials Cloud three-dimensional crystals database, as copied in the data set Massive Atomic Diversity"}, "ground_state": {"method": "r²SCAN", "program": "dft", "energy_above_hull_meV_per_atom": 0, "band_gap_eV": 3.71, "band_gap_with_spin_orbit_eV": 3.66, "magnetic_order": "none"}, "notes_on_the_results": {"on_the_method": {"known_error": "In our tests on crystals other than halides to which it gave 4 to 6 eV, HSE06 missed 14 measured band gaps by 0.4 eV on average, nearly always too narrow, and 28 edges of absorption by as much, either way."}}, "run_times": {"this_property": ["HSE06 single point with band energies, 2 runs (27 atoms, 3×3×3 k-mesh): 35 s (bands at 2 k-points) and 43 s (bands at 4 k-points) on 16 vCPUs (AMD EPYC).", "HSE06+SOC single point with band energies (27 atoms, 3×3×3 k-mesh, bands at 2 k-points): 4.4 min on 32 vCPUs (AMD EPYC).", "Together these used 2.7 vCPU-hours."]}}